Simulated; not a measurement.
{"formula": "RbVO3", "space_group": "Pbcm", "property": "orbital make-up of the electronic states", "method": {"name": "r²SCAN, with Löwdin's projections of the states", "program": "our DFT code", "known_error": "In our tests on 61 crystals, our DFT code and VASP agreed within 0.05 eV on a centre and 1 point on a share nine times in ten, but another choice of orbitals often changes a share by 10 to 60% of itself, and typically moves a centre by 0.1 eV, or by 0.3 for an early metal's d and 0.7 for a metal's p."}, "notes": ["Our DFT code projects the states on free atoms' orbitals, made orthogonal by Löwdin's method, and our own script averages over energy, so counts and shares are approximate.", "A shell's centre is the mean energy of the middle 80% of its filled states, over all its element's atoms, and its marks are the means around their 10% and 90% points. Its count includes its share of the bonds, so a formally empty shell has one too.", "What a shell has below the lowest energy that is counted, as in the 2s bands of N, O and F, is left out, so its count can be short.", "Energies are from the valence-band top, and states are counted down to −12 eV, or −17 for Rb 4p. A shell may have gaps between its marks, so its centre is a mean and needn't be a level. Weight in a distant band can pull a mark far out, and the centre too.", "The shares of the highest filled and the lowest empty state are means over any states that are degenerate with them. Those within 0.3 eV can differ, since a flatter band nearby can outweigh that state.", "The rest of the states lies in shells that aren't named, such as most elements' outer s, or in no orbital, as between the atoms. Most metals' empty p shells aren't projected on, so their neighbours' counts and shares take in part of that weight.", "These states are calculated without spin–orbit coupling, which would split Rb 4p.", "The remaining notes are on the crystal's structure and ground state.", "In a chromate or an alkali metal's vanadate, the gap in r²SCAN can be too wide, as four were by 15 to 23% in our tests."], "caution": "The crystal's structure or ground state is in some doubt; see the notes after the results.", "values": {"filled_shells": {"Rb 4p": {"electrons_per_atom": 6.0, "centre_eV": -8.25, "lower_mark_eV": -8.5, "upper_mark_eV": -8.1}, "V 3d": {"electrons_per_atom": 3.0, "centre_eV": -2.73, "lower_mark_eV": -4.0, "upper_mark_eV": -1.5}, "O 2p": {"electrons_per_atom": 4.8, "centre_eV": -1.74, "lower_mark_eV": -3.6, "upper_mark_eV": -0.3}}, "shares_within_0.3_eV_of_the_valence_band_top_percent": {"O 2p": 97, "V 3d": 1, "the rest": 2}, "shares_within_0.3_eV_of_the_conduction_band_bottom_percent": {"V 3d": 73, "O 2p": 24, "the rest": 4}, "shares_of_the_highest_filled_state_percent": {"O 2p": 98, "the rest": 1}, "shares_of_the_lowest_empty_state_percent": {"V 3d": 74, "O 2p": 21, "the rest": 5}}, "structure": {"cell": {"a": 5.303, "b": 11.381, "c": 5.702}, "sites": [["Rb", "4d", 0.068, 0.1009, 0.25], ["V", "4d", 0.4666, 0.8346, 0.25], ["O", "4c", 0.4318, 0.25, 0], ["O", "4d", 0.1579, 0.8497, 0.25], ["O", "4d", 0.3975, 0.4633, 0.25]], "relaxed_in": "r²SCAN", "starting_structure": "a measured one from the Crystallography Open Database"}, "ground_state": {"method": "r²SCAN", "program": "our DFT code", "energy_above_hull_meV_per_atom": 0, "magnetic_order": "none"}, "notes_on_the_results": {"notes": ["The highest energy at which Rb 4p holds most of the states is −8.00 eV, and the next band begins 3.95 eV above that.", "The remaining notes are on the crystal's structure and ground state.", "Learned potentials relaxed some other structures of this formula and put them higher, and DFT didn't calculate them, so one may still be lower."]}, "run_times": {"this_property": ["Our DFT code, r²SCAN single point with density of states (20 atoms, 75 k-points, 550-point k-mesh for the density of states): 30 s on 16 vCPUs (AMD EPYC)."]}}